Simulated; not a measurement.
{"formula": "CaV3(P2O7)2", "space_group": "P2_1/c", "property": "magnetic ground state among collinear orders", "method": {"name": "r²SCAN+U (U = 1 eV on V)", "program": "dft", "known_error": "On oxides and halides with a U in our tests, it told rightly whether a magnet has a net moment or is an antiferromagnet in 158 of 184, missed measured ordered moments by 0.3 μB on average, and gave an order to 10 of 11 that really have none. Its competing phases and elements may have used any of our builds. Put on one zero, their energies agreed within 0.13 meV per atom in nine of ten, but about one magnetic run in fifty ended in another state."}, "notes": ["The moments are spins alone, and a site's is that within a sphere whose radius is about 0.4 of its atom's shortest bond.", "A label such as V1 counts that element's sites, in the structure's order.", "In our tests on oxides, the gap in r²SCAN with a U missed measured ones by 0.5 eV on average, and was about as often too wide as too narrow."], "caution": "Some of these results are doubtful; see the notes after them.", "structure": {"cell": {"a": 7.47, "b": 7.665, "c": 9.549, "beta": 111.51}, "sites": [["Ca", "2a", 0, 0, 0], ["V", "2b", 0.5, 0, 0], ["V", "4e", 0.3155, 0.1311, 0.4753], ["P", "4e", 0.0956, 0.0662, 0.7045], ["P", "4e", 0.3716, 0.7056, 0.1885], ["O", "4e", 0.1052, 0.5267, 0.802], ["O", "4e", 0.1192, 0.1949, 0.5923], ["O", "4e", 0.1704, 0.6206, 0.1736], ["O", "4e", 0.2226, 0.1149, 0.8686], ["O", "4e", 0.3206, 0.6225, 0.6052], ["O", "4e", 0.4642, 0.5805, 0.1115], ["O", "4e", 0.4824, 0.7164, 0.357]], "relaxed_in": "r²SCAN+U (U = 1 eV on V)", "starting_structure": "a calculated one from the Alexandria database"}, "values": {"magnetic_order": "antiferromagnetic", "kind_of_order_is_decided_in_this_method": true, "net_moment_μB_per_formula_unit": 0.0, "site_moments_μB": {"V1": [2.25, -2.25], "V2": [2.26, -2.26]}, "list_of_orders": [{"order": "the ground state's order (spins opposed in all of the V1–V2 pairs at 3.17 Å, all of the V2–V2 pairs at 3.33 Å, half of the V1–V2 pairs at 4.77 Å and none of the V2–V2 pairs at 5.26 Å)", "energy_meV_per_magnetic_atom": -31}, {"order": "spins opposed in all of the V1–V2 pairs at 3.17 Å, all of the V2–V2 pairs at 3.33 Å, half of the V1–V2 pairs at 4.77 Å and all of the V2–V2 pairs at 5.26 Å", "energy_meV_per_magnetic_atom": -30}, {"order": "spins opposed in all of the V1–V2 pairs at 3.17 Å, none of the V2–V2 pairs at 3.33 Å, all of the V1–V2 pairs at 4.77 Å and none of the V2–V2 pairs at 5.26 Å", "energy_meV_per_magnetic_atom": -28}, {"order": "parallel spins", "energy_meV_per_magnetic_atom": 0}]}, "ground_state": {"method": "r²SCAN+U", "program": "dft", "energy_above_hull_meV_per_atom": 3}, "notes_on_the_results": {"notes": ["By their coarse meshes of k-points, the list's energies can be several meV off.", "Spins are opposed in all of the V1–V2 pairs at 3.12 Å and in all of the V2–V2 pairs at 3.30 Å.", "This is the lowest state found from 21 collinear starts. The list's distances and energies, per V, are from rougher runs with fewer k-points, on the structure relaxed from parallel spins. With the two compared states relaxed and with the full k-points, this state lies 37 meV per V below parallel spins. The list leaves out further states, from −28 up."]}}